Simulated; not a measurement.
{"formula": "BiAu3O6", "space_group": "C2/m", "property": "electronic permittivity and Born charges", "method": {"name": "HSE06 perturbation theory, with the ions held, on the structure from r²SCAN", "program": "dft", "known_error": "In our tests of HSE06 on 19 crystals without moments, the electronic permittivity was typically 2% from the measured one, and at worst 35% too low."}, "notes": ["The indices and the reflectance, at normal incidence, hold well below the gap and above the vibrations, and the polarisability is by Clausius and Mossotti's relation. A single permittivity is a mean over directions, and the single index and the reflectance follow from the mean electronic permittivity. The principal indices are listed lowest first, and the birefringence is their spread.", "Tensors have x along a and y in the plane of a and b, and a Born tensor is that of the atom at its site's listed position, with a row for each direction of the field. An element's sites are numbered in the structure's order.", "The structure's stability wasn't tested in HSE06.", "The values leave out spin–orbit coupling."], "caution": "Some of these results are doubtful; see the notes after them.", "values": {"electronic_permittivity": 6.53, "refractive_index": 2.55, "principal_refractive_indices": [2.119, 2.704, 2.789], "birefringence": 0.67, "reflectance_below_the_gap": 0.191, "electronic_polarisability_Å3_per_formula_unit": 22.6, "electronic_permittivity_tensor": [[6.52, 0, 1.6], [0, 7.31, 0], [1.6, 0, 5.75]], "born_charges_e": [{"site": "Bi", "mean": 4.99, "tensor": [[4.8, 0, 0.09], [0, 5.71, 0], [0.21, 0, 4.45]]}, {"site": "Au1", "mean": 2.08, "tensor": [[2.17, 0, 0.19], [0, 3.95, 0], [0.94, 0, 0.12]]}, {"site": "Au2", "mean": 2.25, "tensor": [[2.13, 1.01, 1.75], [1.34, 2.04, -0.84], [1.1, -0.51, 2.57]]}, {"site": "O1", "mean": -2.03, "tensor": [[-1.75, 0, 0.18], [0, -2.64, 0], [0.58, 0, -1.68]]}, {"site": "O2", "mean": -1.88, "tensor": [[-1.94, 0.48, -1.03], [0.25, -2.11, 0.47], [-1.12, 0.33, -1.59]]}]}, "structure": {"cell": {"a": 10.255, "b": 6.961, "c": 4.102, "beta": 94.91}, "sites": [["Bi", "2a", 0, 0, 0], ["Au", "2b", 0, 0.5, 0], ["Au", "4f", 0.25, 0.25, 0.5], ["O", "4i", 0.1521, 0, 0.555], ["O", "8j", 0.1233, 0.286, 0.1115]], "relaxed_in": "r²SCAN", "starting_structure": "a guess, made by putting other elements into another crystal's structure, and relaxing or resizing it with learned potentials"}, "ground_state": {"method": "r²SCAN", "program": "dft", "energy_above_hull_meV_per_atom": 0, "magnetic_order": "none"}, "notes_on_the_results": {"notes": ["Where the gap without exact exchange is narrow or closed, as it is here, HSE06's electronic permittivity can be far off. In our test on PbS, as HSE06 relaxed it, it was 24% too low.", "The remaining notes are on the crystal's structure and ground state.", "The crystal's relaxation began in space group P-1 with 10 atoms in the primitive cell, and ended within 0.03 Å of the higher symmetry of space group C2/m.", "In r²SCAN, a gap as narrow as this crystal's is often half the real one, or less."]}, "run_times": {"this_property": ["HSE06 single point (10 atoms, 64 k-points): 18 s on 16 vCPUs (AMD EPYC).", "HSE06 DFPT permittivity and Born charges with their ground state (10 atoms, 64 k-points): 11 min on 16 vCPUs (AMD EPYC).", "Together these used 3.1 vCPU-hours."]}}